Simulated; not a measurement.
{"formula": "RbLiZnO2", "space_group": "I-4m2", "property": "band gap", "method": {"name": "HSE06, without phonons or spin–orbit coupling, but for the values that name the coupling", "program": "dft", "known_error": "In our tests on 31 oxides and halides of Zn, Cd, Ga, In, Ge, Sn or Sb, HSE06's gap was nearly always narrower than the measured one, by 0.55 eV on average."}, "notes": ["HSE06's band edges were sought on its k-mesh, at points where the ground state's bands lie at or near their edges, and where its own levels pointed to a narrower gap. So a place that symmetry doesn't fix is usually taken from those bands, and is only rough.", "Coordinates of k are in the reciprocal axes of the conventional cell."], "structure": {"cell": {"a": 3.488, "c": 11.495}, "sites": [["Rb", "2a", 0, 0, 0], ["Li", "2c", 0, 0.5, 0.25], ["Zn", "2d", 0, 0.5, 0.75], ["O", "4e", 0, 0, 0.3322]], "relaxed_in": "r²SCAN", "starting_structure": "a calculated one, made by putting other elements into a structure from the Materials Project or the Crystallography Open Database and relaxing it with the learned potential PET-OMat"}, "values": {"band_gap_eV": 3.93, "gap_type": "indirect", "valence_top_at": "near k = (0.14, 0.14, 0)", "conduction_bottom_at": "Γ", "least_direct_gap_eV": 4.03, "least_direct_gap_at": "Γ", "band_gap_with_spin_orbit_eV": 3.93}, "ground_state": {"method": "r²SCAN", "program": "dft", "energy_above_hull_meV_per_atom": 0, "band_gap_eV": 2.87, "magnetic_order": "none"}, "notes_on_the_results": {"notes": ["Spin–orbit coupling doesn't change the gap in r²SCAN on this structure, and so is taken not to change HSE06's."]}, "run_times": {"this_property": ["HSE06 single point with band energies (5 atoms, 147 k-points, bands at 4 k-points): 8 s on 16 vCPUs (Intel Xeon).", "r²SCAN+SOC single point with band energies (5 atoms, 147 k-points, with a search for the band edges over many further k-points): 8 s on 16 vCPUs (Intel Xeon).", "Together these used 4.3 vCPU-minutes.", "Of these, the runs added for a study of the band edges with spin–orbit coupling (methods run: r²SCAN+SOC) used 2.1 vCPU-minutes.", "A calculation may also rest on runs that weren't added for it."]}}